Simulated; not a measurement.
{"formula": "CaMgSiO4", "space_group": "Pnma", "property": "the elastic constants, and the bulk, shear and Young's moduli, in a hybrid", "method": {"name": "small strains in a hybrid, starting from the crystal as relaxed in r²SCANh", "program": "dft", "run_in": "r²SCANh", "as_run": ["The DFT code strained the relaxed crystal in r²SCANh. Its stresses are corrected for a coarse k-mesh by runs of r²SCAN."], "in_general": "The crystal is strained slightly along each independent direction, in the hybrid that relaxed it and its own magnetic order. Each cell's atoms are relaxed on a coarse k-mesh, and r²SCAN's change of stress on a fine one corrects for that, except in a magnetic or correlated insulator, or where a strain nearly closes r²SCAN's gap. The moduli are Hill's means at 0 K. The DFT code relaxes the crystal and each strained cell's atoms, and gives the stresses. Our own scripts combine them and fit the constants."}, "notes": ["The DFT code strained the relaxed crystal in r²SCANh. Its stresses are corrected for a coarse k-mesh by runs of r²SCAN."], "values": {"bulk_modulus_in_GPa": 113, "shear_modulus_in_GPa": 60, "Young's_modulus_in_GPa": 154}, "structure": {"cell": {"a": 11.076, "b": 6.353, "c": 4.804}, "sites": [["Ca", "4c", 0.2237, 0.25, 0.4776], ["Mg", "4a", 0, 0, 0], ["Si", "4c", 0.4195, 0.25, 0.9108], ["O", "4c", 0.0518, 0.25, 0.7477], ["O", "4c", 0.4232, 0.25, 0.2467], ["O", "8d", 0.1467, 0.545, 0.2723]], "relaxed_in": "r²SCANh", "starting_structure": "a measured one from the Crystallography Open Database"}, "notes_on_the_results": {"notes": ["Elastic constants in GPa (atoms relaxed under strains of about 1%, x along a and y in the plane of a and b): C₁₁ = 159, C₁₂ = 81.7, C₁₃ = 62.4, C₂₂ = 193, C₂₃ = 74.8, C₃₃ = 237, C₄₄ = 65.3, C₅₅ = 64.8, C₆₆ = 53.3.", "A polycrystal, by Hill's mean: bulk modulus 113 GPa, shear modulus 60.3 GPa, Young's modulus 154 GPa, Poisson's ratio 0.27.", "Held at r²SCANh's lattice and not its own, and with its atoms relaxed, r²SCAN gives a bulk modulus of 114 GPa and a shear modulus of 59.6 GPa."]}, "run_times": {"this_calculation": ["r²SCAN relaxation in a fixed cell for the elastic constants, 7 runs (28 atoms, 60 k-points): from 10 s (4 steps) to 27 s (5 steps) on 16 vCPUs, summing to 2.0 min.", "r²SCANh relaxation in a fixed cell for the elastic constants, 6 runs (28 atoms, 18 k-points): from 13 s (2 steps) to 27 s (3 steps) on 16 vCPUs, summing to 1.9 min.", "r²SCAN single point for the elastic constants, 6 runs (28 atoms, 18 k-points): 10 to 13 s each on 4 vCPUs (AMD EPYC), summing to 68 s.", "r²SCAN single point for the elastic constants, 6 runs (28 atoms, 60 k-points): 5 to 9 s each on 16 vCPUs (AMD EPYC), summing to 38 s.", "Together these used 78 vCPU-minutes."]}}